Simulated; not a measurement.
{"formula": "Sc2O3", "space_group": "Ia-3", "property": "a dopant's or impurity's charge states, levels and formation energy", "of": {"defect": "Ca on Sc's site", "site": ["Sc", "8a", 0, 0, 0]}, "series": ["Guests on Sc's site in Sc2O3 (Ia-3)", "Ca on Sc's site in different crystals"], "results": {"r²SCAN": {"method": {"name": "r²SCAN supercell at one k-point, searched from several starting structures in PBEsol, corrected for its size, and set against HSE06's band edges, with the energies of the states that are stable or nearly so from a larger supercell of 160 atoms", "program": "VASP 6.6.1 for the supercells and the alignment of the band edges, and our DFT code for the host's permittivities, gap in HSE06 and competing phases, with our own scripts for the search, the relaxations and the size correction", "known_error": "As it's run here, 23 levels of single acceptors were 0.20 eV from measured ones on average, or 48% of their mean depth, and mostly too deep. It gave no value for 1 more, which may be the harder ones. The tests of the method as it's run here weren't blind: the calculation, and our rules for which values count, were refined after results on those cases had been seen, though nothing was fitted to them. With earlier builds and no larger supercell, a blind test missed our pass mark on 15 acceptors, whose depths were 0.20 eV from measured ones on average (75% of the mean depth), and mostly too large. Localised holes have come out as much as 0.8 eV too deep, which for Zn in Ga₂O₃ was 108% of the measured depth. Formation energies were checked only for 8 interstitial 3d metals in Si, and were 0.43 eV (16%) from measured ones on average, and mostly too low.", "formation_energies": "They are VASP's, all lowered by 0.04 eV, which is our DFT code's difference from it on single points at a charge of −1, each with its own elements. That is because VASP's PAW files here are lighter."}, "values": {"host_band_gap_in_HSE06_eV": 5.69, "stable_charges": [1, 0, -1], "transition_levels": [{"charges": "+1/0", "above_valence_band_eV": null, "below_conduction_band_eV": null}, {"charges": "0/-1", "rests_on": "the carrier's orbital in the distorted cell without it, which avoids self-interaction", "above_valence_band_eV": 0.89, "below_conduction_band_eV": 4.81, "kind": "hole localised at the defect"}], "formation_energy_with_fermi_level_at_valence_band_top_eV": {"+1": 1.38, "0": 1.92, "-1": 2.81}, "formation_energy_with_fermi_level_in_mid_gap_eV": -0.04, "growth_for_these_energies": {"favours_the_defect": "most", "chemical_potentials_from_elements_at_0_K_eV": {"Ca": -5.43, "Sc": -8.01}, "in_equilibrium_with": ["O₂ gas at 1000 K and 1 bar", "solid CaSc₂O₄ from the Materials Project"]}, "unpaired_electrons": {"+1": 0, "0": 1, "-1": 0}, "capture_of_a_carrier": {"charge_before": 0, "captures": "electron", "zero_phonon_line_eV": 4.81, "relaxation_energy_eV": 1.06, "mean_phonon_energy_meV": 59, "huang_rhys_factor": 18.0, "classical_barrier_to_nonradiative_capture_eV": 3.33, "emission_peak_if_radiative_eV": 3.75, "emission_width_at_300_K_eV": 0.65}}, "bader_charges": {"method": "Bader's partition of r²SCAN's density in our DFT code, on VASP's structures and spins, in units of e. They are usually much smaller than formal charges.", "by_the_cell's_charge": {"+1": {"guest": 1.56, "atom_that_it_replaces": 2.1, "nearest_neighbours": [{"element": "O", "count": 6, "mean_charge": -1.28, "in_the_perfect_crystal": -1.4}]}, "−1": {"guest": 1.55, "atom_that_it_replaces": 2.1, "nearest_neighbours": [{"element": "O", "count": 6, "mean_charge": -1.4, "in_the_perfect_crystal": -1.4}]}}}, "second_code": {"method": "Our DFT code repeated the stable states in r²SCAN as single points on VASP's structures and spins, with its own PAW files and its own energies of the elements. It then searched each for a lower electronic state, with the spin free and the atoms held. The structures, the band edges, any change in a larger supercell and any hydrogen-like estimate are taken from the first calculation, so those aren't checked. For a localised carrier only the closed shell at its structure was repeated, since its energy is taken from that.", "levels_above_valence_band": {"(0/−1)": {"VASP_eV": 0.89, "dft_eV": 0.89, "difference_as_percent_of_the_gap": 0.1}}, "formation_energy_from_the_elements_in_mid_gap": {"VASP_eV": 2.58, "dft_eV": 2.54, "difference_as_percent": -1.4}, "search_by_charge": {"+1": "It found no state more than 0.05 eV lower.", "−1": "It found no state more than 0.05 eV lower."}}}, "HSE06": {"method": {"name": "HSE06 supercell at one k-point, with the atoms relaxed from where r²SCAN left them after a search in PBEsol, and also from where the other hybrid did, and corrected for its size, with r²SCAN's changes of energy in a larger supercell of 160 atoms", "program": "Our DFT code, after the semilocal runs in VASP 6.6.1, with our own scripts for the search, the relaxations and the size correction", "known_error": "As it's run here, 22 levels of single acceptors were 0.12 eV from measured ones on average, or 29% of their mean depth. It gave no value for 2 more, which may be the harder ones. The tests of the method as it's run here weren't blind: the calculation, and our rules for which values count, were refined after results on those cases had been seen, though nothing was fitted to them. It usually binds a localised hole less deeply than the study in r²SCAN does."}, "values": {"host_band_gap_eV": 5.71, "stable_charges": [1, -1], "further_charges_may_be_stable": true, "transition_levels": [{"charges": "+1/-1", "above_valence_band_eV": 0.92, "below_conduction_band_eV": 4.8}]}}, "DD-RSH-CAM": {"method": {"name": "DD-RSH-CAM supercell at one k-point, with the atoms relaxed from where r²SCAN left them after a search in PBEsol, and also from where the other hybrid did, and corrected for its size, with r²SCAN's changes of energy in a larger supercell of 160 atoms", "program": "Our DFT code, after the semilocal runs in VASP 6.6.1, with our own scripts for the search, the relaxations and the size correction", "known_error": "As it's run here, 20 levels of single acceptors were 0.53 eV from measured ones on average, or 122% of their mean depth, and mostly too deep. We count that as a miss. It gave no value for 4 more, which may be the harder ones. The tests of the method as it's run here weren't blind: the calculation, and our rules for which values count, were refined after results on those cases had been seen, though nothing was fitted to them. Localised holes have come out over 1 eV too deep, which for Li in MgO is over 150% of the measured depth."}, "values": {"host_band_gap_eV": 7.28, "stable_charges": [2, 1, -1], "further_charges_may_be_stable": true, "transition_levels": [{"charges": "+2/+1", "above_valence_band_eV": 1.25, "below_conduction_band_eV": 6.03}, {"charges": "+1/-1", "above_valence_band_eV": 1.77, "below_conduction_band_eV": 5.51}]}}}, "agreement": "The functionals r²SCAN, HSE06 and DD-RSH-CAM agree that this defect can turn positive (a donor level) or negative (an acceptor level), but not on its charges: in r²SCAN it is stable at a charge of +1, 0 and −1; in HSE06 at +1 and −1; in DD-RSH-CAM at +2, +1 and −1. A level counts here however deep it is, and needn't dope the crystal. In HSE06 a state at a disputed charge isn't counted, so that difference may not be real. Further charges may be stable in HSE06 and DD-RSH-CAM. The one level that can be compared is (+1/−1): HSE06 and DD-RSH-CAM put it 16% and 24% of the way up their gaps, and differ by 8% of the gap. Levels that aren't settled in r²SCAN are left out of this comparison, and may differ more. These results aren't independent: the hybrids start from r²SCAN's structures and spins, or from each other's, and try no other charge, and r²SCAN takes HSE06's band edges.", "formation_energy_from_the_elements_in_mid_gap": {"about": "The guest comes from its element at 0 K, and any atom that it replaces returns to its own, so no compound limits their chemical potentials. The Fermi level is in the middle of HSE06's gap, and each method has its own lowest charge there. The elements have r²SCAN's structures and magnetic orders in each method, but for weak moments and moves worth under 0.05 eV, and any change that r²SCAN found in a larger supercell is added in each. Unless it's noted otherwise, the r²SCAN and rev-vdW-DF2 values are VASP's, shifted by our DFT code's difference from it on single points in r²SCAN. The HSE06 value comes from the same code and supercells as its levels, with no dispersion forces. The rev-vdW-DF2 value comes from single points in VASP on r²SCAN's structures and spins, at each charge within 0.5 eV of the lowest in r²SCAN. HSE06's and rev-vdW-DF2's formation energies haven't been checked against measurements. HSE06's value rests on elemental Sc, and a hybrid is poorly suited to a metal with partly filled d bands.", "r²SCAN": {"program": "VASP, shifted towards our DFT code", "charge": -1, "energy_eV": 2.54}, "HSE06": {"program": "our DFT code", "charge": -1, "energy_eV": 2.85, "by_charge_with_fermi_level_at_valence_band_top_eV": {"+1": 3.87, "−1": 5.7}}, "rev-vdW-DF2": {"program": "VASP, shifted towards our DFT code", "charge": -1, "energy_eV": 2.17}, "agreement": {"on_the_sign": "they agree", "spread_eV": 0.68, "spread_as_percent_of_the_mean_size": 27}}, "explaining_quantities": {"about": "These are for the first supercell, and the charges that came out stable, except those whose energy is only an estimate. Each functional relaxes from the last one's structure, and stops once it's predicted to gain under 8 meV more (16 in r²SCAN, after its first step), so distances may be a few hundredths of an Å off its own minimum, or still the last one's. One k-point can split bonds that should be equal, by as much as 6% for a soft centre in a narrow gap, and so a splitting of that size doesn't show a real distortion. A guest's move off its site may be false too. Orbitals are Kohn–Sham ones at the supercell's one k-point, which misses the band edges, and count from that functional's own valence-band top with no correction for the cell's charge, so they aren't transition levels. The nearest atoms needn't all be bonded.", "host_band_edges_on_r²SCAN's_structure_with_the_mean_potentials_aligned": {"r²SCAN": {"valence_band_top_eV": 0.0, "conduction_band_bottom_eV": 4.45}, "HSE06": {"valence_band_top_eV": -0.68, "conduction_band_bottom_eV": 5.02}}, "host_static_permittivity_in_r²SCAN_principal_values": [15.6, 15.6, 15.6], "r²SCAN": {"moments_and_shares": "within VASP's atomic spheres", "nearest_atoms_of_the_replaced_atom_Å": {"O": [2.12, 2.12, 2.12, 2.12, 2.12, 2.12]}, "by_charge": {"+1": {"no_atom_moved_in_this_functional": true, "nearest_atoms_Å": {"O": [2.24, 2.26, 2.27, 2.28, 2.29, 2.42]}, "guest_off_its_site_Å": 0.05, "largest_move_of_a_host_atom_Å": 0.75, "the_cell's_moment_μB": 0, "highest_filled_orbital": {"eV": 0.0, "percent_on_the_guest": 0}, "lowest_empty_orbital": {"eV": 3.42, "percent_on_the_guest": 1}}, "0": {"nearest_atoms_Å": {"O": [2.26, 2.27, 2.28, 2.28, 2.29, 2.37]}, "guest_off_its_site_Å": 0.03, "largest_move_of_a_host_atom_Å": 0.29, "percent_of_the_trapped_carrier_on_the_guest": 1}, "-1": {"no_atom_moved_in_this_functional": true, "nearest_atoms_Å": {"O": [2.27, 2.27, 2.27, 2.27, 2.27, 2.28]}, "guest_off_its_site_Å": 0.0, "largest_move_of_a_host_atom_Å": 0.17, "the_cell's_moment_μB": 0, "highest_filled_orbital": {"eV": 0.02, "percent_on_the_guest": 0}, "lowest_empty_orbital": {"eV": 4.7, "percent_on_the_guest": 0}}}}, "HSE06": {"moments_and_shares": "Hirshfeld's and Voronoi's, in our DFT code", "nearest_atoms_of_the_replaced_atom_Å": {"O": [2.12, 2.12, 2.12, 2.12, 2.12, 2.12]}, "by_charge": {"+2": {"is_settled": false, "nearest_atoms_Å": {"O": [2.26, 2.27, 2.29, 2.3, 2.35, 2.41]}, "guest_off_its_site_Å": 0.07, "largest_move_of_a_host_atom_Å": 0.77, "the_cell's_moment_μB": 1, "moment_on_the_guest_μB": 0.01, "highest_filled_orbital": {"eV": -0.04, "percent_on_the_guest": 0}, "lowest_empty_orbital": {"eV": 1.7, "percent_on_the_guest": 1}}, "+1": {"nearest_atoms_Å": {"O": [2.25, 2.28, 2.28, 2.29, 2.3, 2.44]}, "guest_off_its_site_Å": 0.05, "largest_move_of_a_host_atom_Å": 0.77, "the_cell's_moment_μB": 0, "highest_filled_orbital": {"eV": -0.01, "percent_on_the_guest": 0}, "lowest_empty_orbital": {"eV": 5.2, "percent_on_the_guest": 2}}, "-1": {"nearest_atoms_Å": {"O": [2.28, 2.28, 2.28, 2.28, 2.28, 2.28]}, "guest_off_its_site_Å": 0.0, "largest_move_of_a_host_atom_Å": 0.18, "the_cell's_moment_μB": 0, "highest_filled_orbital": {"eV": -0.01, "percent_on_the_guest": 0}, "lowest_empty_orbital": {"eV": 5.96, "percent_on_the_guest": 0}}}}, "DD-RSH-CAM": {"moments_and_shares": "Hirshfeld's and Voronoi's, in our DFT code", "nearest_atoms_of_the_replaced_atom_Å": {"O": [2.12, 2.12, 2.12, 2.12, 2.12, 2.12]}, "by_charge": {"+3": {"is_settled": false, "nearest_atoms_Å": {"O": [2.19, 2.19, 2.2, 2.24, 2.39, 2.66]}, "guest_off_its_site_Å": 0.53, "largest_move_of_a_host_atom_Å": 1.46, "the_cell's_moment_μB": 0, "highest_filled_orbital": {"eV": 0.05, "percent_on_the_guest": 0}, "lowest_empty_orbital": {"eV": 6.63, "percent_on_the_guest": 1}}, "+2": {"nearest_atoms_Å": {"O": [2.25, 2.27, 2.29, 2.29, 2.38, 2.38]}, "guest_off_its_site_Å": 0.06, "largest_move_of_a_host_atom_Å": 0.79, "the_cell's_moment_μB": 1, "moment_on_the_guest_μB": 0.01, "highest_filled_orbital": {"eV": -0.04, "percent_on_the_guest": 0}, "lowest_empty_orbital": {"eV": 3.72, "percent_on_the_guest": 2}}, "+1": {"nearest_atoms_Å": {"O": [2.25, 2.27, 2.28, 2.29, 2.29, 2.44]}, "guest_off_its_site_Å": 0.05, "largest_move_of_a_host_atom_Å": 0.79, "the_cell's_moment_μB": 0, "highest_filled_orbital": {"eV": 0.0, "percent_on_the_guest": 0}, "lowest_empty_orbital": {"eV": 6.84, "percent_on_the_guest": 2}}, "-1": {"nearest_atoms_Å": {"O": [2.29, 2.29, 2.29, 2.29, 2.29, 2.29]}, "guest_off_its_site_Å": 0.0, "largest_move_of_a_host_atom_Å": 0.18, "the_cell's_moment_μB": 0, "highest_filled_orbital": {"eV": 0.0, "percent_on_the_guest": 0}, "lowest_empty_orbital": {"eV": 7.52, "percent_on_the_guest": 0}}}}}, "structure": {"host": {"relaxed_in": "r²SCAN", "relaxed_by": "our DFT code", "cell": {"a": 9.834}, "sites": [["Sc", "8a", 0, 0, 0], ["Sc", "24d", 0.2859, 0, 0.25], ["O", "48e", 0.0955, 0.1415, 0.6312]], "starting_structure": "a measured one from the Crystallography Open Database"}, "defect_in_r²SCAN": {"supercell_vectors_Å": [[0.0, 0.0, -9.834], [0.0, 9.834, 0.0], [9.834, 0.0, 0.0]], "the_16_nearest_atoms_from_the_guest_by_charge_Å": {"+1": [["O", -1.05, 1.48, 1.31], ["O", 1.51, 1.27, -1.11], ["O", -1.48, -1.34, 1.07], ["O", 1.38, -1.11, 1.44], ["O", -1.33, 1.08, -1.52], ["O", 0.62, -2.05, -1.12], ["Sc", -2.12, 0.0, 2.44], ["Sc", -2.46, 2.12, -0.05], ["Sc", 0.01, -2.5, 2.12], ["Sc", 0.04, 2.46, -2.18], ["O", -0.48, -3.1, -1.1], ["Sc", 2.56, -2.25, 0.1], ["Sc", 2.24, 0.09, -2.59], ["Sc", 0.0, 2.42, 2.77], ["Sc", -2.5, -2.76, 0.09], ["Sc", 2.83, -0.05, 2.43]], "0": [["O", -1.08, 1.48, 1.33], ["O", 1.48, 1.33, -1.1], ["O", -1.51, -1.35, 1.04], ["O", 1.34, -1.1, 1.48], ["O", -1.36, 1.05, -1.51], ["O", 1.09, -1.64, -1.32], ["Sc", -2.15, 0.0, 2.45], ["Sc", -2.49, 2.12, -0.04], ["Sc", -0.01, 2.47, -2.15], ["Sc", -0.04, -2.49, 2.13], ["Sc", 2.14, 0.06, -2.54], ["Sc", 2.52, -2.21, 0.11], ["Sc", -0.05, 2.44, 2.79], ["Sc", 2.44, 2.8, -0.04], ["Sc", 2.78, -0.04, 2.46], ["Sc", -2.49, -2.81, 0.02]], "-1": [["O", 1.06, -1.49, -1.35], ["O", -1.07, 1.49, 1.35], ["O", 1.49, 1.35, -1.07], ["O", -1.35, 1.06, -1.49], ["O", 1.35, -1.07, 1.49], ["O", -1.49, -1.35, 1.06], ["Sc", 0.01, 2.47, -2.13], ["Sc", 2.47, -2.13, 0.01], ["Sc", 2.13, -0.01, -2.47], ["Sc", -2.13, 0.01, 2.47], ["Sc", -2.47, 2.13, -0.02], ["Sc", -0.02, -2.47, 2.13], ["Sc", -0.03, 2.46, 2.81], ["Sc", 2.81, -0.03, 2.46], ["Sc", 2.46, 2.81, -0.03], ["Sc", 0.03, -2.46, -2.81]]}}}, "notes": {"on all the methods": ["Charges from +3 to −1 were calculated, in a supercell of 80 atoms whose images lie 9.8 Å apart. There, at one mean-value k-point, away from Γ, VASP relaxed 70 defect structures with PBEsol, and then, with r²SCAN, the best at each charge that the defect held. A relaxation stops, often at its first step in the second functional, once it is predicted to gain under 4 meV more in the first or 8 meV in the second (16 after its first step), and that gain is counted. One that runs out of steps may have up to 50 meV left. The size correction (after Kumagai and Oba) uses a static permittivity of 15.6. Of the structures in PBEsol, 16 began from random distortions on the reported site, at charges of +2 and −1, and twelve of these came to no usable end. Where PBEsol left other forms near the best there, the lowest few were relaxed in r²SCAN too. Next, two in PBEsol began from the best structure of a nearby charge. Last, at +1, ten in PBEsol began with two of the host's O atoms joined, which led to a lower state at a charge of +2 and +1. That stage, with its finds carried to nearby charges, lowered the first supercell's own state by 0.34 eV at +2 and 1.11 eV at +1. Each of two sites of Sc had its own search through the charges. The numbers here are for the site Sc1, on which the defect costs least in r²SCAN, to within 0.05 eV, at a charge of 0.", "The levels on the other site are only for information, and are from r²SCAN's energies in the first supercell, counted from HSE06's valence-band top. On Sc2 it costs 0.11 eV more in mid-gap, and has (+1/0) unsettled at 0.31 eV; (0/−1) at 0.90 eV.", "Only the nearest neighbours are listed, so longer bonds may be left out.", "An element's sites are numbered in the order in which the structure lists them.", "Every value leaves out spin–orbit coupling, which in r²SCAN hardly changes the host's gap.", "The host was relaxed with its symmetry kept. On a coarser k-mesh that both codes took, VASP's gap with the supercell's PAW files differs from our DFT code's in HSE06 by −0.010 eV (−0.2%), and in DD-RSH-CAM by +0.015 eV (+0.2%).", "DD-RSH-CAM's share of exact exchange comes from the electronic permittivity in r²SCAN, and wasn't made self-consistent. Fitted to the screening in the random-phase approximation on r²SCAN's bands, its inverse range is 1.45 Å⁻¹.", "The search can still miss a lower structure. In 91 settled defects of a random sample, twelve further random starting structures at each charge that they held lowered the least energy at some Fermi level by over 0.1 eV in 11, in r²SCAN's first supercell. The median of those falls was 0.4 eV (17% of the gap), and the largest 1.9 eV. Counting unstable charges too, 27 of 424 states fell by over 0.1 eV. This record's values include no such further random structures.", "At a charge of +2, the search's last stage replaced its earlier state, for a gain of under 0.5 eV. That earlier state could still be the lower in a larger supercell or a hybrid.", "To scale any error here, 0.1 eV is 1.8% of this crystal's gap in HSE06. The tests and other runs of ours that the methods' notes cite mostly used earlier builds of the programs."], "on r²SCAN": ["Aligned by the mean electrostatic potential, HSE06's valence-band top lies 0.68 eV below r²SCAN's, and its conduction-band bottom 0.57 eV above r²SCAN's, whose gap is 4.45 eV with the supercell's settings. Unless it is said below, a deep level stays put while those edges move, so its depth changes by that edge's shift.", "With r²SCAN, VASP also relaxed the states that are stable or nearly so in a larger supercell, of 160 atoms whose images lie 13.9 Å apart, and corrected them likewise. That changed their energies by +0.10 eV at +1, +0.01 eV at 0 with the hole trapped and +0.01 eV at −1. The results include those changes, while the structures and the relaxation that follows a capture are the first cell's. Any other charge takes the change of the nearest one that was repeated without a trapped carrier. Counting from the valence-band top, the first cell alone gave (+1/0) unsettled at 0.64 eV; (0/−1) at 0.89 eV.", "The level (+1/0) isn't settled, since if the localised hole comes out too deep, it comes out too near the valence band. The crossing (+1/−1) doesn't depend on that, and lies 0.72 eV above the valence-band top. At the level (0/−1) the hole is localised on a single O (one with 1 Ca and 3 Sc neighbours). Its energy is taken from the orbital that it empties, in the distorted cell with that orbital filled, since r²SCAN would spread it out, and moves with the valence-band top from r²SCAN to HSE06.", "At a charge of −1, it has 6 O at 2.27 Å, where Sc had 6 O at 2.12 Å. At a charge of +1, it has 6 O at 2.24 to 2.42 Å, where Sc had 6 O at 2.12 Å, and 2 O atoms have moved 0.7 Å off their sites, and two O have formed a bond of 1.52 Å. At a charge of 0 the defect has the localised hole. 56% of its orbital is on one O, with 24% in all on two more O nearby. The first O's 3 bonds to Sc, of 2.04 to 2.14 Å, lengthen by between 0.04 and 0.19 Å, and its bond to Ca, of 2.27 Å, lengthens by 0.10 Å.", "At a charge of 0 the defect can capture an electron from the conduction-band bottom, which frees 4.81 eV. The atoms then move, by 1.8 amu^½ Å in mass-weighted distance, and give 1.06 eV to phonons, so the emission peaks at 3.75 eV. Of that relaxation, 0.31 eV is the correction for the cell's size, mostly for the ions' polarisation beyond it. The motion and its forces are only those within the cell. By the forces that set off that motion, the phonons' mean energy is 59 meV, and so the Huang–Rhys factor is 18. That makes the band 0.59 eV wide at half its height in the cold, and 0.65 eV at 300 K. The two states' parabolas cross 3.3 eV up, which is the classical barrier to capture without light. Any error in HSE06's gap passes into these energies. Stiff modes rule the phonons' mean energy, so the Huang–Rhys factor is a lower bound. In our tests of an earlier version of this method in GaN, emission peaks were 0.15 to 0.9 eV too low, or 4 to 26% of its gap.", "By this method a hole also traps itself in the perfect crystal, by 0.43 eV, so no more than the rest of its depth binds it to the defect.", "These numbers aren't settled, and are only for information. Counted from the valence-band top, the runs put the level (+1/0) at 0.55 eV.", "O₂ is taken as no richer than at 1000 K and 1 bar, and all else is at 0 K. With the Fermi level less than 2.88 eV below the conduction-band bottom its energy is below zero, so it would form until it had pushed the Fermi level back.", "The charge 0 is stable by only 0.17 eV, which is within this method's error, so it may not be stable at all. HSE06 often makes so wide a gap too narrow, by a few tenths of an eV or, in the widest, by over 2 eV, so levels may lie further from one edge or both than is given, and one just inside the true gap may be missed. The edges' error also passes into the formation energies of charged states, and of those with a shallow or localised carrier.", "The chemical potentials rest on energies at 0 K in r²SCAN, by our DFT code, of the elements, the host and any competing phases, each relaxed within its symmetry and searched for lower magnetic states in small cells. Those phases were picked from lists of known and predicted crystals by earlier calculations and learned potentials' estimates, so one may have been missed. Unmeasured cells that seem to be only the host with a little of the guest weren't counted.", "Between the charges +1 and −1 this Ca's Bader charge changes by only 0.01 e, so the carriers that make that difference probably lie mostly on the host's atoms.", "This Ca has no valence electron left to give once the defect's charge is −1, so at +1 the further holes are on the host's atoms."], "on HSE06": ["Our DFT code then relaxed the perfect cell and seven of the defect's structures in HSE06, on the same lattice. The perfect cell's atoms moved by up to 0.01 Å, which gained 0.01 eV, and the defect's structures were given the same moves beforehand. The valence-band top and the gap of 5.71 eV are HSE06's by our DFT code for the crystal's own cell, whose atoms were relaxed likewise, but on a k-mesh and with its symmetry kept. That widened the gap by 0.02 eV.", "At a charge of +2 the last holes include some on the host's atoms, up to 3.9 Å from the guest. Their level of 0.28 eV is hardly deeper, if at all, than that of a hole in the perfect crystal, which we estimate at 0.29 eV. So that charge isn't counted. Whether a charge more positive than +1 is stable isn't known.", "At each structure's end our DFT code searched for a lower electronic state, with the net spin free. The atoms were held in that search, so it can miss a state that is lower only once they have moved. For the states that count it found none more than 0.03 eV lower.", "At a charge of +3 the defect was also relaxed from the structure and spin that it has in DD-RSH-CAM, which gave no clearly lower state that it holds tightly.", "With r²SCAN, VASP also relaxed the states that are stable or nearly so in a larger supercell, of 160 atoms whose images lie 13.9 Å apart, and corrected them likewise. That changed their energies by +0.10 eV at +1, +0.01 eV at 0 and +0.01 eV at −1. HSE06 wasn't run in that cell, and its energies at those charges are given the same changes. Any other charge takes the change of the nearest one that was repeated without a trapped carrier. Where its own hole is spread and not trapped, that state takes the change of the one without it.", "As the Fermi level rises through the gap, the defect's charge seems to go from +2 to +1, then −1. (+2/+1) isn't settled, and came out 0.28 eV above the valence-band top and 5.43 eV below the conduction-band bottom. (+1/−1) lies 0.92 eV above the valence-band top and 4.80 eV below the conduction-band bottom. It takes more than one electron at once (negative U), and there the charge 0 lies 0.28 eV higher.", "Counting from the valence-band top, the study from r²SCAN's energies, in HSE06's gap of 5.69 eV on r²SCAN's structure, has (+1/0) unsettled at 0.55 eV; (0/−1) at 0.89 eV. That study's energy at a charge of 0 isn't plain r²SCAN's, whose self-interaction tends to spread a carrier. The trapped hole's energy is taken from its orbital, as calculated in the same structure without that carrier.", "At a charge of −1, it has 6 O at 2.28 Å, where Sc had 6 O at 2.12 Å. At a charge of +1, it has 6 O at 2.25 to 2.44 Å, where Sc had 6 O at 2.12 Å, and 2 O atoms have moved 0.7 to 0.8 Å off their sites, and two O have formed a bond of 1.48 Å. At a charge of +2, with one unpaired electron and 86% of the atoms' spin on two O, it has 6 O at 2.26 to 2.41 Å, where Sc had 6 O at 2.12 Å, and 2 O atoms have moved 0.7 to 0.8 Å off their sites, and two O have formed a bond of 1.46 Å.", "At a charge of +3 it can rearrange, but the best such structure that was found misses being stable by 0.04 eV where it comes nearest: it has 6 O at 2.18 to 2.64 Å, where Sc had 6 O at 2.12 Å, and lies 0.5 Å off the site, and one O atom has moved 2.0 Å off its site, and two O have formed a bond of 1.47 Å.", "The defect's own relaxation in HSE06 gained 2.04 eV at +3, 0.45 eV at +2, 0.04 eV at +1, 0.02 eV at 0 and 0.00 eV at −1. With self-interaction taken out, the study in r²SCAN traps a hole 0.89 eV from the valence-band top, at a charge of 0. Methods can differ by half an eV or more on such a carrier, even on one structure.", "The following capture's numbers are only for information, and aren't settled, since one of its two states isn't counted as stable. At a charge of 0 the defect can capture an electron from the conduction-band bottom, which frees 5.08 eV. The atoms then move, by 2.0 amu^½ Å in mass-weighted distance, and give 1.31 eV to phonons, so the emission peaks at 3.77 eV. Of that relaxation, 0.33 eV is the correction for the cell's size, mostly for the ions' polarisation beyond it. The motion and its forces are only those within the cell. By the forces that set off that motion, the phonons' mean energy is 58 meV, and so the Huang–Rhys factor is 22. That makes the band 0.65 eV wide at half its height in the cold, and 0.72 eV at 300 K. The two states' parabolas cross 2.7 eV up, which is the classical barrier to capture without light. Any error in HSE06's gap passes into these energies. This capture is at the level (0/−1), 0.63 eV above the valence-band top and 5.08 eV below the conduction-band bottom. That isn't among the levels above, since the state at a charge of 0 misses being stable by 0.28 eV where it comes nearest. In that state, with one unpaired electron and 64% of the atoms' spin on one O, it has 6 O at 2.25 to 2.40 Å, where Sc had 6 O at 2.12 Å.", "That near the valence-band top, and at so high a charge, (+2/+1) may not lie in the gap at all, given the error of the correction for the cell's size.", "HSE06 often makes so wide a gap too narrow, by a few tenths of an eV or, in the widest, by over 2 eV, so levels may lie further from one edge or both than is given, and one just inside the true gap may be missed.", "The search can miss holes that are trapped on separate anions, and the hybrid was given a further start for them only where its notes say so, on one choice of atoms. So a state with several holes may lie lower than any here, by some tenths of an eV or more, which would move or add levels on the valence band's side.", "This Ca has no valence electron left to give once the defect's charge is −1, so at +1 the further holes are on the host's atoms."], "on DD-RSH-CAM": ["Our DFT code then relaxed the perfect cell and seven of the defect's structures in DD-RSH-CAM, on the same lattice. The perfect cell's atoms moved by up to 0.01 Å, which gained 0.05 eV, and the defect's structures were given the same moves beforehand. The valence-band top and the gap of 7.28 eV are DD-RSH-CAM's by our DFT code for the crystal's own cell, whose atoms were relaxed likewise, but on a k-mesh and with its symmetry kept. That widened the gap by 0.05 eV. DD-RSH-CAM's share of exact exchange falls from 100% at short range to 24% at long range, which is the inverse of the crystal's electronic permittivity, and is half way between at 0.3 Å.", "At a charge of +3, some of the holes are in a bond between the host's own O atoms. In DD-RSH-CAM the lowest such bond that we found in the perfect crystal, calculated likewise, has its own level (+2/0) 1.42 eV above the valence-band top. The defect's state in DD-RSH-CAM lies 0.98 eV higher than it would with such holes in such bonds far away (by that bond's energy in the first supercell), so they are taken as the host's, and that method counts no charge from +3 up. Whether a charge more positive than +2 is stable isn't known.", "At each structure's end our DFT code searched for a lower electronic state, with the net spin free. The atoms were held in that search, so it can miss a state that is lower only once they have moved. For the states that count it found none more than 0.03 eV lower.", "At a charge of +3 the defect was also relaxed from the structure and spin that it has in HSE06, which gave no clearly lower state that it holds tightly.", "With r²SCAN, VASP also relaxed the states that are stable or nearly so in a larger supercell, of 160 atoms whose images lie 13.9 Å apart, and corrected them likewise. That changed their energies by +0.10 eV at +1, +0.01 eV at 0 and +0.01 eV at −1. DD-RSH-CAM wasn't run in that cell, and its energies at those charges are given the same changes. Any other charge takes the change of the nearest one that was repeated without a trapped carrier. Where its own hole is spread and not trapped, that state takes the change of the one without it.", "As the Fermi level rises through the gap, the defect's charge seems to go from +3 to +2, then +1, then −1. (+3/+2) isn't settled, and came out 0.68 eV above the valence-band top and 6.60 eV below the conduction-band bottom. (+2/+1) lies 1.25 eV above the valence-band top and 6.03 eV below the conduction-band bottom. (+1/−1) lies 1.77 eV above the valence-band top and 5.51 eV below the conduction-band bottom. It takes more than one electron at once (negative U), and there the charge 0 lies 0.14 eV higher.", "Counting from the valence-band top, the study from r²SCAN's energies, in HSE06's gap of 5.7 eV, has (+1/0) unsettled at 0.55 eV; (0/−1) at 0.89 eV. That puts (0/−1) 4.81 eV below HSE06's conduction-band bottom. That study's energy at a charge of 0 isn't plain r²SCAN's, whose self-interaction tends to spread a carrier. The trapped hole's energy is taken from its orbital, as calculated in the same structure without that carrier.", "At a charge of −1, it has 6 O at 2.29 Å, where Sc had 6 O at 2.12 Å. At a charge of +1, it has 6 O at 2.25 to 2.44 Å, where Sc had 6 O at 2.12 Å, and 2 O atoms have moved 0.7 to 0.8 Å off their sites, and two O have formed a bond of 1.45 Å. At a charge of +2, with one unpaired electron and 79% of the atoms' spin on one O, it has 6 O at 2.25 to 2.38 Å, where Sc had 6 O at 2.12 Å, and 2 O atoms have moved 0.7 to 0.8 Å off their sites, and two O have formed a bond of 1.45 Å. At a charge of +3, it has 6 O at 2.19 to 2.66 Å, where Sc had 6 O at 2.12 Å, and lies 0.5 Å off the site, and one O atom has moved 1.5 Å off its site, and two O have formed a bond of 1.44 Å.", "The defect's own relaxation in DD-RSH-CAM gained 3.15 eV at +3, 0.94 eV at +2, 0.09 eV at +1, 0.08 eV at 0 and 0.01 eV at −1. With self-interaction taken out, the study in r²SCAN traps a hole 0.89 eV from the valence-band top, at a charge of 0. Methods can differ by half an eV or more on such a carrier, even on one structure.", "The following capture's numbers are only for information, and aren't settled, since one of its two states isn't counted as stable. At a charge of 0 the defect can capture an electron from the conduction-band bottom, which frees 5.65 eV. The atoms then move, by 2.2 amu^½ Å in mass-weighted distance, and give 1.47 eV to phonons, so the emission peaks at 4.18 eV. Of that relaxation, 0.34 eV is the correction for the cell's size, mostly for the ions' polarisation beyond it. The motion and its forces are only those within the cell. By the forces that set off that motion, the phonons' mean energy is 58 meV, and so the Huang–Rhys factor is 25. That makes the band 0.69 eV wide at half its height in the cold, and 0.77 eV at 300 K. The two states' parabolas cross 3.0 eV up, which is the classical barrier to capture without light. Any error in DD-RSH-CAM's gap passes into these energies. This capture is at the level (0/−1), 1.63 eV above the valence-band top and 5.65 eV below the conduction-band bottom. That isn't among the levels above, since the state at a charge of 0 misses being stable by 0.14 eV where it comes nearest. In that state, with one unpaired electron and 78% of the atoms' spin on one O, it has 6 O at 2.24 to 2.41 Å, where Sc had 6 O at 2.12 Å.", "In our tests on oxides of Zn, Cd or main-group metals, DD-RSH-CAM's gap was usually wider than the measured one, in nine of them by 0.7 eV on average. So this gap may be too wide, and levels may lie nearer one edge or both than is given.", "The search can miss holes that are trapped on separate anions, and the hybrid was given a further start for them only where its notes say so, on one choice of atoms. So a state with several holes may lie lower than any here, by some tenths of an eV or more, which would move or add levels on the valence band's side.", "This Ca has no valence electron left to give once the defect's charge is −1, so at +1 and +3 the further holes are on the host's atoms."]}, "run_times": ["HSE06 single point, with a search for lower states, in our DFT code (80 atoms): 18 s on one H200.", "HSE06 relaxation, with a search for lower states, in our DFT code (80 atoms): 15 s on one H200.", "HSE06 band edges of the host in our DFT code (40 atoms): 44 s on 16 vCPUs (AMD EPYC).", "HSE06 relaxation of the host's own cell in our DFT code (40 atoms): 368 s on 8 vCPUs (Intel Xeon).", "HSE06 band edges of the host in our DFT code (40 atoms): 79 s on 8 vCPUs (AMD EPYC).", "HSE06 relaxation, with a search for lower states, in our DFT code, 7 runs (80 atoms): 561 to 2,670 s each on 8 vCPUs (AMD EPYC, Intel Xeon).", "DD-RSH-CAM single point, with a search for lower states, in our DFT code, 2 runs (80 atoms): 428 to 509 s each on 8 vCPUs (AMD EPYC, Intel Xeon).", "DD-RSH-CAM relaxation, with a search for lower states, in our DFT code, 8 runs (80 atoms): 453 to 7,643 s each on 8 vCPUs (AMD EPYC, Intel Xeon).", "DD-RSH-CAM band edges of the host in our DFT code, 2 runs (40 atoms): 67 to 193 s each on 16 vCPUs (AMD EPYC, Intel Xeon).", "DD-RSH-CAM relaxation of the host's own cell in our DFT code (40 atoms): 847 s on 8 vCPUs (Intel Xeon).", "HSE06 single point, with a search for lower states, in our DFT code (80 atoms): 153 s on 8 vCPUs (AMD EPYC).", "HSE06 single point of a reference in our DFT code, 2 runs (1 to 2 atoms): 13 to 34 s each on 8 vCPUs (AMD EPYC).", "r²SCAN single point, with a search for lower states, in our DFT code, 4 runs (80 atoms): 55 to 285 s each on 8 vCPUs (AMD EPYC, Intel Xeon).", "r²SCAN single point of a reference in our DFT code, 2 runs (1 to 2 atoms): 3 to 11 s each on 8 vCPUs (AMD EPYC)."]}